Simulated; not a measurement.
{"formula": "NaCuSc2Cl8", "space_group": "P-1", "property": "band gap", "method": {"name": "HSE06, without phonons or spin–orbit coupling, but for the values that name the coupling", "program": "dft", "known_error": "In our tests on 80 compounds of Cu or Ag, HSE06 missed the measured gap by 0.35 eV on average, and was usually too narrow."}, "notes": ["The remaining notes are on the crystal's structure and ground state.", "r²SCAN binds monovalent Cu in halides too weakly against divalent Cu and the metal, by 0.3 to 0.5 eV for each Cu atom in our tests against measurement. So it makes the real CuCl, CuBr and CuI unstable, and halides with less Cu too stable."], "structure": {"cell": {"a": 6.236, "b": 6.785, "c": 7.433, "alpha": 85.38, "beta": 89.75, "gamma": 66.79}, "sites": [["Na", "1a", 0, 0, 0], ["Cu", "1b", 0, 0, 0.5], ["Sc", "2i", 0.0154, 0.4893, 0.2552], ["Cl", "2i", 0.1983, 0.759, 0.7202], ["Cl", "2i", 0.2497, 0.274, 0.0049], ["Cl", "2i", 0.2571, 0.273, 0.5285], ["Cl", "2i", 0.2482, 0.6982, 0.2476]], "relaxed_in": "r²SCAN+rVV10", "starting_structure": "a calculated one from the Alexandria database"}, "values": {"band_gap_eV": 2.55, "gap_type": "direct", "valence_top_at": "Γ", "conduction_bottom_at": "Γ", "least_direct_gap_eV": 2.55, "band_gap_with_spin_orbit_eV": 2.54}, "ground_state": {"method": "r²SCAN+rVV10", "program": "dft", "energy_above_hull_meV_per_atom": 53, "band_gap_eV": 1.11, "magnetic_order": "none"}, "notes_on_the_results": {"notes": ["The gap with spin–orbit coupling is HSE06's, less the 0.01 eV that the coupling takes from the gap in r²SCAN on this structure."]}, "run_times": {"this_property": ["HSE06 single point with band energies (12 atoms, 60 k-points, bands at 6 k-points): 30 s on 32 vCPUs (Intel Xeon).", "r²SCAN single point (12 atoms, 48 k-points): 15 s on 4 vCPUs (Intel Xeon).", "r²SCAN single point (12 atoms, 144 k-points): 6 s on 16 vCPUs (AMD EPYC).", "r²SCAN single point with band energies (12 atoms, 48 k-points, bands at 124 k-points): 5 s on 16 vCPUs (AMD EPYC).", "r²SCAN single point with band energies (12 atoms, 48 k-points, bands at 7 k-points): 14 s on 4 vCPUs (Intel Xeon).", "r²SCAN+SOC single point with band energies (12 atoms, 48 k-points, with a search for the band edges over many further k-points): 21 s on 16 vCPUs (Intel Xeon).", "Together these used 26 vCPU-minutes.", "Of these, the runs added for a study of the band edges with spin–orbit coupling (methods run: r²SCAN, r²SCAN+SOC) used 10 vCPU-minutes.", "A calculation may also rest on runs that weren't added for it."]}}